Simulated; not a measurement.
{"formula": "AgNO2", "space_group": "Imm2", "property": "quasiparticle band gap", "method": {"name": "G₀W₀ from r²SCAN with the DFT code's correction for the incomplete basis, without phonons or spin–orbit coupling, but for the values that name the coupling", "program": "The DFT code, with the basis correction from", "known_error": "In our tests on 29 compounds of Ag, G₀W₀ from r²SCAN with the basis correction and the self-energy's diagonal alone missed 16 measured band gaps by 0.2 eV on average (by 7% in the median) and by 0.4 at worst, and was too wide in 4 and too narrow in 12. It lay from 0.27 eV below to 0.70 eV above the 13 measured optical gaps, which excitons can lower, and differed from them by 9% in the median. Spin–orbit coupling was included in those tests."}, "notes": ["For the gap with spin–orbit coupling, each band edge is moved as the coupling moves it in r²SCAN.", "Excitons absorb light below this gap: by some tens of meV in a covalent semiconductor, by up to several tenths of an eV in an oxide, and by 1 to 4 eV where molecular ions or separate groups, such as NO₂⁻ or VO₄³⁻, hold them.", "Coordinates of k are in the reciprocal axes of the conventional cell."], "caution": "The crystal's structure or ground state is in some doubt; see the notes after the results.", "structure": {"cell": {"a": 3.159, "b": 6.336, "c": 5.115}, "sites": [["Ag", "2a", 0, 0, 0], ["N", "2a", 0, 0, 0.4414], ["O", "4d", 0, 0.1662, 0.5738]], "relaxed_in": "r²SCAN+rVV10", "starting_structure": "a measured one from the Crystallography Open Database"}, "values": {"band_gap_eV": 3.52, "gap_type": "indirect", "valence_top_at": "zone-boundary point k = (0.5, 0.5, 0)", "conduction_bottom_at": "zone-boundary point k = (0.5, 0, 0.5)", "least_direct_gap_eV": 4.0, "least_direct_gap_at": "zone-boundary point k = (0.5, 0.5, 0)", "numerical_error_eV": 0.25, "quasiparticle_weight_at_valence_top": 0.74, "quasiparticle_weight_at_conduction_bottom": 0.75, "gap_between_the_same_states_in_r²SCAN_eV": 1.37, "gap_between_the_same_states_with_bare_exchange_eV": 10.7, "band_gap_with_spin_orbit_eV": 3.5, "least_direct_gap_with_spin_orbit_eV": 3.99}, "ground_state": {"method": "r²SCAN+rVV10", "program": "dft", "energy_above_hull_meV_per_atom": 103, "band_gap_eV": 1.35, "magnetic_order": "none"}, "notes_on_the_results": {"notes": ["G₀W₀ starts from r²SCAN without rVV10, whose gap on this structure is 1.37 eV.", "On 256 k-points, with the screening and the empty bands cut off at 100 eV, G₀W₀'s gap is an unconverged 3.17 eV between the final edge states. Extrapolating the mesh, from 128 and 256 points, changes that by 0.00 eV. The DFT code's own correction for the incomplete basis, taken from two further runs on that finer mesh, one without it and one with it and with the program's own choice of bands and screening cutoff, changes it by +0.35 eV. The numerical error is about ±0.25 eV, mostly from the basis. The basis's share of that error isn't measured for this crystal, but is taken as 40% of the correction, and at least 0.25 eV.", "G₀W₀ more than doubles r²SCAN's gap, so it depends more than usual on that start. In our tests on 14 such crystals (with an extrapolated basis), a start from HSE06 gave 0.1 to 1.3 eV more, with a median of 0.45.", "The compact d levels of Ag converge very slowly with the basis in GW, so where they form a band edge, the gap rests on the DFT code's correction for that basis, and may be off by a few tenths of an eV.", "Spin–orbit coupling changes r²SCAN's gap by under 0.02 eV.", "As is usual, this G₀W₀ takes only the self-energy's diagonal, and linearises the quasiparticle equation. The weights Z are from the runs without the basis correction.", "The DFT code gives the quasiparticle levels and their correction for the basis, and our own scripts extrapolate them in k-points and interpolate them onto a denser mesh of k-points.", "The remaining notes are on the crystal's structure and ground state.", "Its volume ends 9% smaller and its cell's a ends 10% shorter than in the measured structure from which it began, which is beyond the usual error.", "The crystal's strongest bonds, judged by their lengths, formed chains before its relaxation, and now form a three-dimensional network."]}, "run_times": {"this_property": ["G₀W₀@r²SCAN quasiparticle energies with their ground state, 2 runs (4 atoms, 134 bands, 100 eV screening cutoff): 14 s (128 k-points) and 28 s (256 k-points) on 4 vCPUs (AMD EPYC).", "r²SCAN+rVV10 single point with band energies, 2 runs (4 atoms, 192 k-points): 4 s (bands at 2 k-points) and 6 s (bands at 54 k-points) on 4 vCPUs (AMD EPYC).", "G₀W₀@r²SCAN quasiparticle energies without the basis correction, with their ground state (4 atoms, 256 k-points, 134 bands, 100 eV screening cutoff): 71 s on 4 vCPUs (Intel Xeon).", "G₀W₀@r²SCAN quasiparticle energies with the basis correction, with their ground state (4 atoms, 256 k-points, 97 bands, 100 eV screening cutoff): 91 s on 4 vCPUs (Intel Xeon).", "r²SCAN single point, 2 runs (4 atoms): 6 s (192 k-points) and 8 s (720 k-points) on 4 vCPUs (AMD EPYC).", "r²SCAN single point with band energies, 3 runs (4 atoms, 192 k-points): from 5 s (bands at 45 k-points) to 10 s (bands at 229 k-points) on 4 vCPUs (AMD EPYC), summing to 22 s.", "r²SCAN+SOC single point with band energies (4 atoms, 192 k-points, with a search for the band edges over many further k-points): 15 s on 4 vCPUs (AMD EPYC).", "r²SCAN single point with band energies (4 atoms, 192 k-points, bands at 2 k-points): 5 s on 4 vCPUs (AMD EPYC).", "Together these used 18 vCPU-minutes."]}}